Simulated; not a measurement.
{"series": "Core levels of the products of the adsorption of SF6 on metals with adsorbed O", "what_changes": "the metal, with its usual cover of O", "about": "These values are gathered from the members' own records, and the series may have further members that aren't given here. A pair of members is compared in the methods that have both. The methods disagree on it if two put it in opposite orders, each by more than any stated margin, and it's otherwise too close to tell if one is within that margin. Signs are counted likewise. A percentage is null where the mean size is within the margin. Agreement between methods doesn't show that they're right.", "quantities": [{"quantity": "S 2p3/2 binding energy from the Fermi level, in eV", "methods_and_checks": ["Plane-wave PAW DFT in VASP 6.6.1, as the difference of total energies with and without a core hole, corrected on a surface for the hole's periodic images. Each functional takes the same structure, which r²SCAN+rVV10 in our DFT code relaxed, mostly from a learned potential's proposal. Each element's binding energies are tied to one measured line, so the functionals' agreement on their size shows little, and it's their changes between members that test them. The runs have a frozen core, and on our test molecules r²SCAN's 2p shifts of Al, Si, P and S were on average 6 to 7% larger than all-electron PySCF's, by up to 0.6 eV, and some metals' were off by as large a share or more. A small shift whose initial- and final-state parts nearly cancel can be off by a larger one. A member with unlike atoms of an element gives the sort that its note names. Unless the quantity names an element, that atom can be of another element from one member to the next, as the one that binds comes first. Outside metals each face has its own zero, its vacuum level, so a change of binding energy between faces includes that of their potentials, and spectra wouldn't show it as it stands. Members can differ in their site and coverage, and their own records have the known errors."], "members": [{"member": "Mo(110), with half a layer of O in threefold hollows (2×1)", "note": "2p3/2 of S in F3S, bonded to 3 F, and to O of the surface; its sort is unchecked against measurements", "r²SCAN": 168.21, "RPBE": 167.93, "PBEsol": 167.92}, {"member": "Ru(0001), with a quarter layer of O in hcp hollows (2×2)", "note": "2p3/2 of S in F3S (which has no bond to the surface), bonded to 3 F; its own record has a doubt; its sort is unchecked against measurements", "r²SCAN": 168.49, "RPBE": 168.2, "PBEsol": 168.15}], "agreement": {"margin": 0.1, "all methods": {"on_each_member's_sign": {"agree": 2, "disagree": 0}, "on_each_pair's_order": {"agree": 1, "disagree": 0}}, "RPBE against r²SCAN": {"on_each_member's_sign": {"agree": 2, "disagree": 0}, "on_each_pair's_order": {"agree": 1, "disagree": 0}, "mean_difference": -0.285, "mean_absolute_difference_as_percent_of_the_mean_size": 0.2, "mean_absolute_difference_in_changes_between_members_as_percent_of_their_mean_size": 3.6}, "PBEsol against r²SCAN": {"on_each_member's_sign": {"agree": 2, "disagree": 0}, "on_each_pair's_order": {"agree": 1, "disagree": 0}, "mean_difference": -0.315, "mean_absolute_difference_as_percent_of_the_mean_size": 0.2, "mean_absolute_difference_in_changes_between_members_as_percent_of_their_mean_size": 17.9}}}, {"quantity": "shift from free SF6's S bonded to 6 F, in eV", "methods_and_checks": ["Plane-wave PAW DFT in VASP 6.6.1, as the difference of total energies with and without a core hole, corrected on a surface for the hole's periodic images. Each functional takes the same structure, which r²SCAN+rVV10 in our DFT code relaxed, mostly from a learned potential's proposal. Each element's binding energies are tied to one measured line, so the functionals' agreement on their size shows little, and it's their changes between members that test them. The runs have a frozen core, and on our test molecules r²SCAN's 2p shifts of Al, Si, P and S were on average 6 to 7% larger than all-electron PySCF's, by up to 0.6 eV, and some metals' were off by as large a share or more. A small shift whose initial- and final-state parts nearly cancel can be off by a larger one. A member with unlike atoms of an element gives the sort that its note names. Unless the quantity names an element, that atom can be of another element from one member to the next, as the one that binds comes first. Outside metals each face has its own zero, its vacuum level, so a change of binding energy between faces includes that of their potentials, and spectra wouldn't show it as it stands. Members can differ in their site and coverage, and their own records have the known errors."], "members": [{"member": "Mo(110), with half a layer of O in threefold hollows (2×1)", "note": "2p3/2 of S in F3S, bonded to 3 F, and to O of the surface; counted from free SF6's S bonded to 6 F; its sort is unchecked against measurements", "r²SCAN": -6.78, "RPBE": -6.73, "PBEsol": -6.5}, {"member": "Ru(0001), with a quarter layer of O in hcp hollows (2×2)", "note": "2p3/2 of S in F3S (which has no bond to the surface), bonded to 3 F; counted from free SF6's S bonded to 6 F; its own record has a doubt; its sort is unchecked against measurements", "r²SCAN": -6.39, "RPBE": -6.34, "PBEsol": -6.12}], "agreement": {"margin": 0.1, "all methods": {"on_each_member's_sign": {"agree": 2, "disagree": 0}, "on_each_pair's_order": {"agree": 1, "disagree": 0}}, "RPBE against r²SCAN": {"on_each_member's_sign": {"agree": 2, "disagree": 0}, "on_each_pair's_order": {"agree": 1, "disagree": 0}, "mean_difference": 0.05, "mean_absolute_difference_as_percent_of_the_mean_size": 0.8, "mean_absolute_difference_in_changes_between_members_as_percent_of_their_mean_size": 0.0}, "PBEsol against r²SCAN": {"on_each_member's_sign": {"agree": 2, "disagree": 0}, "on_each_pair's_order": {"agree": 1, "disagree": 0}, "mean_difference": 0.275, "mean_absolute_difference_as_percent_of_the_mean_size": 4.2, "mean_absolute_difference_in_changes_between_members_as_percent_of_their_mean_size": 2.6}}}, {"quantity": "F 1s binding energy from the Fermi level, in eV", "methods_and_checks": ["Plane-wave PAW DFT in VASP 6.6.1, as the difference of total energies with and without a core hole, corrected on a surface for the hole's periodic images. Each functional takes the same structure, which r²SCAN+rVV10 in our DFT code relaxed, mostly from a learned potential's proposal. Each element's binding energies are tied to one measured line, so the functionals' agreement on their size shows little, and it's their changes between members that test them. The runs have a frozen core, and on our test molecules r²SCAN's 2p shifts of Al, Si, P and S were on average 6 to 7% larger than all-electron PySCF's, by up to 0.6 eV, and some metals' were off by as large a share or more. A small shift whose initial- and final-state parts nearly cancel can be off by a larger one. A member with unlike atoms of an element gives the sort that its note names. Unless the quantity names an element, that atom can be of another element from one member to the next, as the one that binds comes first. Outside metals each face has its own zero, its vacuum level, so a change of binding energy between faces includes that of their potentials, and spectra wouldn't show it as it stands. Members can differ in their site and coverage, and their own records have the known errors."], "members": [{"member": "Mo(110), with half a layer of O in threefold hollows (2×1)", "note": "1s of F, bonded to 3 Mo of the surface; its sort is unchecked against measurements", "r²SCAN": 684.52, "RPBE": 684.47, "PBEsol": 684.61}, {"member": "Ru(0001), with a quarter layer of O in hcp hollows (2×2)", "note": "1s of F, bonded to 2 Ru of the surface; its sort is unchecked against measurements", "r²SCAN": 682.92, "RPBE": 682.93, "PBEsol": 683.06}], "agreement": {"margin": 0.1, "all methods": {"on_each_member's_sign": {"agree": 2, "disagree": 0}, "on_each_pair's_order": {"agree": 1, "disagree": 0}}, "RPBE against r²SCAN": {"on_each_member's_sign": {"agree": 2, "disagree": 0}, "on_each_pair's_order": {"agree": 1, "disagree": 0}, "mean_difference": -0.02, "mean_absolute_difference_as_percent_of_the_mean_size": 0.0, "mean_absolute_difference_in_changes_between_members_as_percent_of_their_mean_size": 3.7}, "PBEsol against r²SCAN": {"on_each_member's_sign": {"agree": 2, "disagree": 0}, "on_each_pair's_order": {"agree": 1, "disagree": 0}, "mean_difference": 0.115, "mean_absolute_difference_as_percent_of_the_mean_size": 0.0, "mean_absolute_difference_in_changes_between_members_as_percent_of_their_mean_size": 3.1}}}, {"quantity": "shift from free SF6's F bonded to S, in eV", "methods_and_checks": ["Plane-wave PAW DFT in VASP 6.6.1, as the difference of total energies with and without a core hole, corrected on a surface for the hole's periodic images. Each functional takes the same structure, which r²SCAN+rVV10 in our DFT code relaxed, mostly from a learned potential's proposal. Each element's binding energies are tied to one measured line, so the functionals' agreement on their size shows little, and it's their changes between members that test them. The runs have a frozen core, and on our test molecules r²SCAN's 2p shifts of Al, Si, P and S were on average 6 to 7% larger than all-electron PySCF's, by up to 0.6 eV, and some metals' were off by as large a share or more. A small shift whose initial- and final-state parts nearly cancel can be off by a larger one. A member with unlike atoms of an element gives the sort that its note names. Unless the quantity names an element, that atom can be of another element from one member to the next, as the one that binds comes first. Outside metals each face has its own zero, its vacuum level, so a change of binding energy between faces includes that of their potentials, and spectra wouldn't show it as it stands. Members can differ in their site and coverage, and their own records have the known errors."], "members": [{"member": "Mo(110), with half a layer of O in threefold hollows (2×1)", "note": "1s of F, bonded to 3 Mo of the surface; counted from free SF6's F bonded to S; its sort is unchecked against measurements", "r²SCAN": -5.27, "RPBE": -5.21, "PBEsol": -5.03}, {"member": "Ru(0001), with a quarter layer of O in hcp hollows (2×2)", "note": "1s of F, bonded to 2 Ru of the surface; counted from free SF6's F bonded to S; its sort is unchecked against measurements", "r²SCAN": -6.75, "RPBE": -6.64, "PBEsol": -6.43}], "agreement": {"margin": 0.1, "all methods": {"on_each_member's_sign": {"agree": 2, "disagree": 0}, "on_each_pair's_order": {"agree": 1, "disagree": 0}}, "RPBE against r²SCAN": {"on_each_member's_sign": {"agree": 2, "disagree": 0}, "on_each_pair's_order": {"agree": 1, "disagree": 0}, "mean_difference": 0.085, "mean_absolute_difference_as_percent_of_the_mean_size": 1.4, "mean_absolute_difference_in_changes_between_members_as_percent_of_their_mean_size": 3.4}, "PBEsol against r²SCAN": {"on_each_member's_sign": {"agree": 2, "disagree": 0}, "on_each_pair's_order": {"agree": 1, "disagree": 0}, "mean_difference": 0.28, "mean_absolute_difference_as_percent_of_the_mean_size": 4.7, "mean_absolute_difference_in_changes_between_members_as_percent_of_their_mean_size": 5.4}}}, {"quantity": "shift from the substrate's own line, of a surface atom that the species has changed, in eV", "methods_and_checks": ["Plane-wave PAW DFT in VASP 6.6.1, as the difference of total energies with and without a core hole, corrected on a surface for the hole's periodic images. Each functional takes the same structure, which r²SCAN+rVV10 in our DFT code relaxed, mostly from a learned potential's proposal. Each element's binding energies are tied to one measured line, so the functionals' agreement on their size shows little, and it's their changes between members that test them. The runs have a frozen core, and on our test molecules r²SCAN's 2p shifts of Al, Si, P and S were on average 6 to 7% larger than all-electron PySCF's, by up to 0.6 eV, and some metals' were off by as large a share or more. A small shift whose initial- and final-state parts nearly cancel can be off by a larger one. A member with unlike atoms of an element gives the sort that its note names. Unless the quantity names an element, that atom can be of another element from one member to the next, as the one that binds comes first. Outside metals each face has its own zero, its vacuum level, so a change of binding energy between faces includes that of their potentials, and spectra wouldn't show it as it stands. Members can differ in their site and coverage, and their own records have the known errors."], "members": [{"member": "Mo(110), with half a layer of O in threefold hollows (2×1)", "note": "3d5/2 of surface Mo bonded to O and 10 Mo, and to F of the species; its sort is unchecked against measurements", "r²SCAN": 0.44, "RPBE": 0.38, "PBEsol": 0.38}, {"member": "Ru(0001), with a quarter layer of O in hcp hollows (2×2)", "note": "3d5/2 of surface Ru bonded to 9 Ru, and to F of the species; its sort is unchecked against measurements", "r²SCAN": 0.05, "RPBE": 0.04, "PBEsol": 0.06}], "agreement": {"margin": 0.1, "all methods": {"on_each_member's_sign": {"agree": 1, "disagree": 0, "too_close_to_tell": 1}, "on_each_pair's_order": {"agree": 1, "disagree": 0}}, "RPBE against r²SCAN": {"on_each_member's_sign": {"agree": 1, "disagree": 0, "too_close_to_tell": 1}, "on_each_pair's_order": {"agree": 1, "disagree": 0}, "mean_difference": -0.035, "mean_absolute_difference_as_percent_of_the_mean_size": 14.3, "mean_absolute_difference_in_changes_between_members_as_percent_of_their_mean_size": 12.8}, "PBEsol against r²SCAN": {"on_each_member's_sign": {"agree": 1, "disagree": 0, "too_close_to_tell": 1}, "on_each_pair's_order": {"agree": 1, "disagree": 0}, "mean_difference": -0.025, "mean_absolute_difference_as_percent_of_the_mean_size": 14.3, "mean_absolute_difference_in_changes_between_members_as_percent_of_their_mean_size": 17.9}}}]}